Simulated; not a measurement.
{"formula": "Sr4CaYCu4Ga2O14", "space_group": "C2", "property": "magnetic ground state among collinear orders", "method": {"name": "r²SCAN", "program": "dft", "known_error": "On oxides and halides that come out as metals without a U in our tests, it told rightly whether a magnet has a net moment or is an antiferromagnet in 25 of 44, and gave moments to 32 of 38 that have no magnetic order. Its competing phases and elements may have used one too. Put on one zero, their energies agreed within 0.13 meV per atom in nine of ten, but about one magnetic run in fifty ended in another state."}, "notes": ["The moments are spins alone, and a site's is that within a sphere whose radius is about 0.4 of its atom's shortest bond.", "A label such as Cu1 counts that element's sites, in the structure's order.", "Without a U, r²SCAN can turn an insulating oxide or halide with moments into a metal.", "r²SCAN can give a metal moments that are too large, or that the real one lacks, and can choose the wrong order."], "caution": "Some of these results are doubtful; see the notes after them.", "values": {"magnetic_order": "antiferromagnetic", "kind_of_order_is_decided_in_this_method": true, "net_moment_μB_per_formula_unit": 0.0, "site_moments_μB": {"Cu1": [0.27, -0.27], "Cu2": [0.28, -0.28]}, "list_of_orders": [{"order": "the ground state's order (spins opposed in all of the Cu2–Cu2 pairs at 3.36 Å, all of the Cu1–Cu1 pairs at 3.36 Å, all of the Cu1–Cu2 pairs at 3.80 Å and none at 8.17 Å)", "energy_meV_per_magnetic_atom": -5.4}, {"order": "spins opposed in all of the Cu2–Cu2 pairs at 3.36 Å, all of the Cu1–Cu1 pairs at 3.36 Å, all of the Cu1–Cu2 pairs at 3.80 Å and all at 8.17 Å", "energy_meV_per_magnetic_atom": -4.2}, {"order": "spins opposed in none of the Cu2–Cu2 pairs at 3.36 Å, none of the Cu1–Cu1 pairs at 3.36 Å, all of the Cu1–Cu2 pairs at 3.80 Å and all at 8.17 Å", "energy_meV_per_magnetic_atom": 0}]}, "structure": {"cell": {"a": 23.675, "b": 5.33, "c": 5.417, "beta": 103.24}, "sites": [["Sr", "4c", 0.1496, 0, 0.1378], ["Sr", "4c", 0.1514, 0.4999, 0.6653], ["Ca", "2a", 0, 0.0015, 0], ["Y", "2b", 0, 0.5015, 0.5], ["Cu", "4c", 0.0729, 0.0019, 0.5731], ["Cu", "4c", 0.0728, 0.502, 0.0739], ["Ga", "4c", 0.2499, 0.4565, 0.3202], ["O", "4c", 0.0635, 0.2546, 0.8113], ["O", "4c", 0.0635, 0.7465, 0.8082], ["O", "4c", 0.0661, 0.2569, 0.322], ["O", "4c", 0.0661, 0.7481, 0.3209], ["O", "4c", 0.1762, 0.0194, 0.7164], ["O", "4c", 0.1758, 0.5221, 0.1399], ["O", "4c", 0.2492, 0.1037, 0.3621]], "relaxed_in": "r²SCAN", "starting_structure": "a calculated one from the Materials Project"}, "ground_state": {"method": "r²SCAN", "program": "dft", "energy_above_hull_meV_per_atom": 5}, "notes_on_the_results": {"notes": ["By their coarse meshes of k-points, the list's energies can be several meV off.", "Spins are opposed in all of the Cu2–Cu2 pairs at 3.36 Å and in all of the Cu1–Cu1 pairs at 3.36 Å. The spins form alternating (112) layers, 1.2 Å apart. The pairs that O bridges at over 140° are Cu–O–Cu at 3.80 Å (167 to 170°), all opposed.", "This is the lowest state found from 20 collinear starts. The list's distances and energies, per Cu, are from rougher runs with fewer k-points, on the structure relaxed from parallel spins. With the full k-points, and relaxed only where that promised a gain, this state lies 6.0 meV per Cu below the state that parallel spins led to. Relaxing this order promised next to no gain, so its structure is the one to which the parallel start relaxed. Some spins of a parallel start turned over by themselves, so there is no relaxed parallel state to compare with. The list leaves out further states, from +0.1 up."]}}